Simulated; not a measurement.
{"formula": "AgIn(HPO4)2", "space_group": "P2_1/c", "property": "band gap", "method": {"name": "HSE06, without phonons or spin–orbit coupling, but for the values that name the coupling", "program": "dft", "known_error": "In our tests on crystals other than halides to which it gave 4 to 6 eV, HSE06 missed 14 measured band gaps by 0.4 eV on average, nearly always too narrow, and 28 edges of absorption by as much, either way."}, "notes": ["Coordinates of k are in the reciprocal axes of the conventional cell."], "structure": {"cell": {"a": 6.645, "b": 14.553, "c": 6.669, "beta": 95.55}, "sites": [["Ag", "4e", 0.2, 0.0703, 0.4847], ["In", "4e", 0.2355, 0.6076, 0.3777], ["H", "4e", 0.0489, 0.2179, 0.8034], ["H", "4e", 0.4526, 0.2379, 0.59], ["P", "4e", 0.2444, 0.1181, 0.9946], ["P", "4e", 0.2772, 0.6539, 0.8793], ["O", "4e", 0.0907, 0.0997, 0.1466], ["O", "4e", 0.17, 0.7464, 0.8491], ["O", "4e", 0.2056, 0.5986, 0.0549], ["O", "4e", 0.1861, 0.2081, 0.8701], ["O", "4e", 0.2439, 0.5944, 0.6926], ["O", "4e", 0.2587, 0.0383, 0.8469], ["O", "4e", 0.4496, 0.1435, 0.105], ["O", "4e", 0.4895, 0.173, 0.5687]], "relaxed_in": "r²SCAN", "starting_structure": "a calculated one from the Materials Project"}, "values": {"band_gap_eV": 4.44, "gap_type": "indirect", "valence_top_at": "zone-boundary point k = (0, 0, 0.5)", "conduction_bottom_at": "Γ", "least_direct_gap_eV": 4.48, "least_direct_gap_at": "Γ", "band_gap_with_spin_orbit_eV": 4.39}, "ground_state": {"method": "r²SCAN", "program": "dft", "energy_above_hull_meV_per_atom": 0, "band_gap_eV": 3.05, "magnetic_order": "none"}, "notes_on_the_results": {"notes": ["The gap with spin–orbit coupling is HSE06's, less the 0.05 eV that the coupling takes from the gap in r²SCAN on this structure."]}, "run_times": {"this_property": ["HSE06 single point with band energies (56 atoms, 12 k-points, bands at 6 k-points): 35 s on 32 vCPUs (AMD EPYC).", "r²SCAN+SOC single point with band energies (56 atoms, 16 k-points, with a search for the band edges over many further k-points): 46 s on 16 vCPUs (AMD EPYC).", "Together these used 31 vCPU-minutes.", "Of these, the runs added for a study of the band edges with spin–orbit coupling (methods run: r²SCAN+SOC) used 12 vCPU-minutes.", "A calculation may also rest on runs that weren't added for it."]}}